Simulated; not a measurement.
{"formula": "Ti3AlN", "space_group": "Pm-3m", "property": "electron–phonon coupling and superconductivity", "method": {"name": "An attempt at harmonic phonons and their coupling to the electrons by linear response in r²SCAN, without spin–orbit coupling", "program": "dft", "known_error": "In our tests, several metals that have been made had an imaginary phonon in PBEsol, and of the 48 that didn't, three had one in r²SCAN."}, "notes": ["The remaining notes are on the crystal's structure and ground state.", "A real form can lie above another if it is made at high pressure or temperature. DFT can also misrank two forms, as r²SCAN puts rutile above anatase, and hcp Co above bcc."], "structure": {"cell": {"a": 4.111}, "sites": [["Ti", "3c", 0, 0.5, 0.5], ["Al", "1a", 0, 0, 0], ["N", "1b", 0.5, 0.5, 0.5]], "relaxed_in": "r²SCAN", "starting_structure": "a calculated one from the Materials Project"}, "values": {"electron_phonon_coupling_lambda": null, "superconducting_temperature_K": null}, "ground_state": {"method": "r²SCAN", "program": "dft", "energy_above_hull_meV_per_atom": 54, "magnetic_order": "none"}, "notes_on_the_results": {"notes": ["No value is given. In r²SCAN it has an imaginary harmonic phonon, of 8.1i meV at q = (0.33, 0.33, 0) in the reciprocal axes of the cell that is given. The crystal may distort, or be held by its atoms' own motion, or the functional may be wrong. In that phonon, Ti has 97% of the atoms' mean square displacement. Of the mean square motion between Ti and its nearest neighbours (N), 1% is along the bonds and the rest across them. The run stops at the first phonon past about 2.5i meV, so any that it hadn't reached may be more strongly imaginary.", "The remaining notes are on the crystal's structure and ground state.", "The crystal lies 54 meV per atom above another structure of this formula, one built by analogy with a form of Hf₃AlN, in space group Cmcm."]}, "run_times": {"this_property": ["r²SCAN single point, 2 runs (5 atoms): 4 s (128 k-points) and 6 s (1,372 k-points) on 4 vCPUs (AMD EPYC).", "r²SCAN relaxation (5 atoms, 9×9×9 k-mesh, 4 steps): 5 s on 4 vCPUs (AMD EPYC).", "r²SCAN DFPT electron–phonon coupling with its ground state, Boltzmann resistivity and Eliashberg equations, stopped early after an imaginary phonon (5 atoms, 9×9×9 k-mesh, 3×3×3 q-mesh): 7.1 min on 16 vCPUs (AMD EPYC).", "Together these used 1.9 vCPU-hours."]}}